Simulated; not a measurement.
{"formula": "Ca2Ni4SnSb3", "space_group": "P-4m2", "property": "plasma frequency and Fermi velocity", "method": {"name": "r²SCAN", "program": "The DFT code and BoltzTraP2 26.3.1", "known_error": "In our tests on 28 metals, its plasma frequencies missed the measured ones by 13% in the median and were mostly too high, most of all in the magnets Fe and FeSn, at 1.7 and 2.6 times the measured."}, "notes": ["BoltzTraP2 interpolated the bands from 270 irreducible k-points. The sums over the Fermi surface are at 300 K, without spin–orbit coupling. The plasma frequency is Drude's, unscreened. All electrons are taken to have one mean free path λ, which isn't calculated. Correlations that make electrons heavier are left out."], "values": {"plasma_frequency_eV": 4.52, "rms_fermi_velocity_1e5_m_per_s": 5.49, "resistivity_times_mean_free_path_1e-16_ohm_m2": 13.6, "lowest_plasma_frequency_eV": 3.73, "highest_plasma_frequency_eV": 4.86, "resistivity_times_mean_free_path_along_best_axis_1e-16_ohm_m2": 11.8, "resistivity_times_mean_free_path_along_worst_axis_1e-16_ohm_m2": 19.5}, "structure": {"cell": {"a": 4.367, "c": 10.255}, "sites": [["Ca", "2g", 0, 0.5, 0.2383], ["Ni", "1a", 0, 0, 0], ["Ni", "1b", 0.5, 0.5, 0], ["Ni", "2g", 0, 0.5, 0.6297], ["Sn", "1c", 0.5, 0.5, 0.5], ["Sb", "1d", 0, 0, 0.5], ["Sb", "2g", 0, 0.5, 0.8727]], "relaxed_in": "r²SCAN", "starting_structure": "a calculated one from the Alexandria database"}, "ground_state": {"method": "r²SCAN", "program": "dft", "energy_above_hull_meV_per_atom": 25, "magnetic_order": "none"}, "notes_on_the_results": {"notes": ["The plasma frequency is 4.86 eV in the ab plane and 3.73 along c, with a root mean square of 4.52. On their own k-mesh, these sums have 0.51 states per eV and atom at the Fermi level.", "The resistivity times λ is 11.8 × 10⁻¹⁶ Ω m² in the ab plane and 19.5 along c, with a harmonic mean of 13.6."]}, "run_times": {"this_property": ["r²SCAN single point with band energies (10 atoms, 256 k-points, bands at 50 k-points): 32 s on 4 vCPUs (AMD EPYC).", "r²SCAN single point with band energies, 4 runs (10 atoms, 256 k-points): from 17 s (bands at 115 k-points) to 36 s (bands at 320 k-points) on 16 vCPUs (AMD EPYC), summing to 2.0 min.", "BoltzTraP2, band interpolation and Boltzmann transport, 3 runs (10 atoms, 6 bands): from 3 s (270 irreducible k-points) to 5 s (115 irreducible k-points) on 4 vCPUs (AMD EPYC), summing to 12 s.", "Together these used 34 vCPU-minutes."]}}